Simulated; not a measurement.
{"formula": "Na2MoCl6", "space_group": "R-3", "property": "effective masses", "method": {"name": "r²SCAN+U+rVV10 without spin–orbit coupling or phonons, as the bare bands' conductivity masses, averaged over each edge's carriers at 300 K", "program": "The DFT code and BoltzTraP2 26.3.1"}, "notes": ["A carrier's mass is the harmonic mean over directions.", "The distance to the next band is the least at one k-point, among the states within 0.1 eV of the edge.", "A density-of-states mass is that of one band with both spins which would hold as many carriers.", "The moments are held in their order, which a real crystal may have lost at 300 K. Another order, even of nearly the same energy, can halve or double a heavy mass.", "These masses can depend strongly on the U, and with the same U two codes differed by a quarter in one of our tests. Real carriers in such a crystal may hop as small polarons, which are left out.", "Coordinates of k are in the reciprocal axes of the conventional cell.", "The remaining notes are on the crystal's structure and ground state.", "r²SCAN+U+rVV10 can choose the wrong magnetic order, or give one to a crystal that really has none."], "caution": "Some of these results are doubtful; see the notes after them.", "structure": {"cell": {"a": 6.714, "c": 16.857}, "sites": [["Na", "6c", 0, 0, 0.3169], ["Mo", "3a", 0, 0, 0], ["Cl", "18f", 0.0282, 0.3061, 0.0821]], "relaxed_in": "r²SCAN+U+rVV10 (U = 2.7 eV on Mo)", "starting_structure": "a calculated one, made by putting other elements into a structure from the Materials Project or the Crystallography Open Database and relaxing it with the learned potential PET-OMat"}, "values": {"electron_mass_mₑ": 2.7, "electron_masses_by_direction_mₑ": {"in the ab plane": 2.5, "along c": 3.2}, "electron_density_of_states_mass_mₑ": 1.5, "effective_density_of_conduction_states_at_300_K_per_cm3": 4.5e+19, "conduction_bottom_at": "Γ", "distance_to_the_next_conduction_band_of_its_spin_eV": 2.72, "distance_to_the_conduction_bottom_of_the_other_spin_eV": 1.26, "hole_mass_mₑ": 3.7, "hole_masses_by_direction_mₑ": {"in the ab plane": 3.2, "along c": 5.0}, "hole_density_of_states_mass_mₑ": 6.1, "effective_density_of_valence_states_at_300_K_per_cm3": 3.7e+20, "valence_top_at": "near k = (0.03, 0.57, 0.24)", "distance_to_the_next_valence_band_of_its_spin_eV": 0.02, "distance_to_the_valence_top_of_the_other_spin_eV": 0.66}, "ground_state": {"method": "r²SCAN+U+rVV10", "program": "dft", "energy_above_hull_meV_per_atom": 20, "magnetic_order": "ferromagnetic"}, "notes_on_the_results": {"notes": ["The remaining notes are on the crystal's structure and ground state.", "The crystal lies 20 meV per atom above another structure of this formula, one from Alexandria in space group P2_1/c.", "The gap in r²SCAN+U+rVV10 may be too narrow, but a U on Mo or W can also open a gap in a crystal that is really a metal."], "on_the_method": {"known_error": "We have no test on magnets or on bands as narrow as its holes', whose masses depend strongly on the functional and the U, and whose real carriers often hop as small polarons."}}, "run_times": {"this_property": ["r²SCAN+U+rVV10 single point with band energies, 6 runs (9 atoms, 256 k-points, spin-polarised): from 7 s (bands at 1 k-point) to 20 s (bands at 320 k-points) on 16 vCPUs (AMD EPYC), summing to 79 s.", "BoltzTraP2, band interpolation and Boltzmann transport (9 atoms, 3 bands, 547 irreducible k-points): 5 s on 4 vCPUs (Intel Xeon).", "Together these used 21 vCPU-minutes."]}}